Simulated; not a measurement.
{"formula": "TiNi14Ga", "space_group": "P4/mmm", "property": "magnetic moments under pressure", "method": {"name": "r²SCAN, from cells of slightly less and more volume with the shape and atoms relaxed, at 0 K", "program": "dft", "known_error": "In our tests of r²SCAN on three strongly magnetic metals, the net moment's fall with pressure was within 12% of the measured one in two of them, but three times too small in YFe₂, and in 29 crystals whose d ln m/d ln V was 1 or more, another meta-GGA found no magnetic order in half, and typically differed by a factor of two in the rest."}, "notes": ["The remaining notes are on the crystal's structure and ground state.", "r²SCAN can give a metal moments that are too large, or that the real one lacks, and can choose the wrong order."], "caution": "Some of these results are doubtful; see the notes after them.", "values": {"log_moment_slope_with_log_volume": 1.25, "hydrostatic_bulk_modulus_GPa": 209}, "structure": {"cell": {"a": 4.973, "c": 7.052}, "sites": [["Ti", "1a", 0, 0, 0], ["Ni", "1b", 0, 0, 0.5], ["Ni", "1d", 0.5, 0.5, 0.5], ["Ni", "2e", 0, 0.5, 0.5], ["Ni", "2f", 0, 0.5, 0], ["Ni", "8r", 0.2503, 0.2503, 0.2565], ["Ga", "1c", 0.5, 0.5, 0]], "relaxed_in": "r²SCAN", "starting_structure": "a calculated one from the Alexandria database"}, "ground_state": {"method": "r²SCAN", "program": "dft", "energy_above_hull_meV_per_atom": 45, "magnetic_order": "ferromagnetic"}, "notes_on_the_results": {"notes": ["With 2% less and more volume (steps of 0.02 in ln V), and the shape and atoms relaxed, in the same magnetic order, the pressure changes by +4.37 and −3.98 GPa, which is a bulk modulus of 209 GPa. Each 1% of volume changes a by 0.35% and c by 0.31%.", "The integral of the spin density's size, which is 0.61 μB per atom, changes by −2.57% when squeezed and by +2.45% when stretched, so d ln m/d ln V is 1.25. The net moment changes by −0.149 and +0.133 μB per formula unit.", "Its elastic constants didn't settle whether the structure is mechanically stable, and these results are for it with its symmetry kept."]}, "run_times": {"this_property": ["r²SCAN relaxation in a fixed cell, 5 runs (16 atoms, 490 k-points, spin-polarised): from 38 s (2 steps) to 94 s (3 steps) on 16 vCPUs (Intel Xeon), summing to 4.8 min."]}}